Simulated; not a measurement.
{"formula": "C12H14N2O2S", "space_group": "P2_1", "property": "Bader charges", "method": {"name": "r²SCAN+rVV10, with Bader's analysis of the density", "program": "our DFT code", "known_error": "In our tests on over 100 crystals, our DFT code's and VASP's mean charges of an element differed by 0.01 e in the median, and by about 0.3 e at most, in perchlorates, where our DFT code's match a calculation with all the electrons."}, "notes": ["Sites are numbered by element in the order of the structure's list, and are given only where an element's atoms differ by 0.05 e or more.", "A Bader charge is not an oxidation state: in a salt it's usually smaller, and in an alloy it also counts how the atoms share the space.", "Our own script averages the atoms' charges, and gives any maximum of the density on a bond between two like atoms of a non-metal or metalloid to those atoms.", "The remaining notes are on the crystal's structure and ground state.", "In a crystal of molecules, the gap in r²SCAN+rVV10 was typically 35 to 45% narrower than by G₀W₀ in our tests."], "values": {"mean_charges_e": {"C": 0.26, "H": 0.13, "O": -1.14, "N": -1.26, "S": -0.08}, "charges_of_unlike_sites_e": {"C1": -0.04, "C2": -0.05, "C3": 0.52, "C4": 0.44, "C5": -0.04, "C6": -0.02, "C7": 0.35, "C8": 0.35, "C9": -0.05, "C10": -0.05, "C11": 0.79, "C12": 0.87, "H1": 0.05, "H2": 0.1, "H3": 0.05, "H4": 0.58, "H5": 0.05, "H6": 0.05, "H7": 0.05, "H8": 0.04, "H9": 0.06, "H10": 0.47, "H11": 0.09, "H12": 0.05, "H13": 0.05, "H14": 0.1, "O1": -1.18, "O2": -1.1}, "mean_basin_volumes_Å3": {"C": 9.0, "H": 5.8, "O": 15.1, "N": 11.6, "S": 30.5}}, "structure": {"cell": {"a": 6.531, "b": 4.697, "c": 17.979, "beta": 91.39}, "sites": [["C", "2a", 0.0344, 0.0068, 0.4021], ["C", "2a", 0.0601, 0.795, 0.349], ["C", "2a", 0.0842, 0.6528, 0.1295], ["C", "2a", 0.1527, 0.5, 0.0601], ["C", "2a", 0.2012, 0.0985, 0.4452], ["C", "2a", 0.2526, 0.6765, 0.338], ["C", "2a", 0.2791, 0.4425, 0.282], ["C", "2a", 0.2912, 0.7457, 0.1647], ["C", "2a", 0.3941, 0.9814, 0.4343], ["C", "2a", 0.4199, 0.7721, 0.3808], ["C", "2a", 0.4475, 0.9189, 0.8117], ["C", "2a", 0.4374, 0.7451, 0.0977], ["H", "2a", -0.0003, 0.5128, 0.1666], ["H", "2a", 0.0363, 0.4887, 0.0159], ["H", "2a", 0.0702, 0.2184, 0.6841], ["H", "2a", 0.1052, 0.4718, 0.8499], ["H", "2a", 0.1152, 0.6026, 0.5909], ["H", "2a", 0.1289, 0.3538, 0.2666], ["H", "2a", 0.1808, 0.2632, 0.4866], ["H", "2a", 0.2066, 0.2846, 0.0733], ["H", "2a", 0.2785, 0.9515, 0.1925], ["H", "2a", 0.2893, -0.013, 0.9087], ["H", "2a", 0.3731, 0.2716, 0.3057], ["H", "2a", 0.4301, 0.1795, 0.6278], ["H", "2a", 0.524, 0.0548, 0.4678], ["H", "2a", 0.4838, 0.4435, 0.9146], ["O", "2a", 0.0341, 0.3918, 0.8926], ["O", "2a", 0.3179, 0.6727, 0.034], ["N", "2a", 0.3805, 0.5348, 0.2151], ["N", "2a", 0.4175, 0.0246, 0.8803], ["S", "2a", 0.2953, 0.6837, 0.7658]], "relaxed_in": "r²SCAN+rVV10", "starting_structure": "a measured one from the Crystallography Open Database"}, "ground_state": {"method": "r²SCAN+rVV10", "program": "our DFT code", "energy_above_hull_meV_per_atom": 193, "magnetic_order": "none"}, "run_times": {"this_property": ["Our DFT code, r²SCAN+rVV10 single point with Bader charges (62 atoms, 80 k-points): 30 s on 16 vCPUs (Intel Xeon)."]}}